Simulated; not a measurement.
{"formula": "Ni2SnGe", "space_group": "Pbcm", "property": "band gap", "method": {"name": "HSE06, without phonons or spin–orbit coupling", "program": "dft", "known_error": "In our tests HSE06 closed several narrow gaps, of up to 0.3 eV, and an optical one of 0.75 eV. A zero can also be false where the real crystal has a lower symmetry."}, "values": {"band_gap_eV": 0.0, "band_gap_with_spin_orbit_eV": null}, "structure": {"cell": {"a": 7.145, "b": 6.77, "c": 5.025}, "sites": [["Ni", "4c", 0.0915, 0.25, 0], ["Ni", "4c", 0.6591, 0.25, 0], ["Sn", "4d", 0.3754, 0.086, 0.25], ["Ge", "4d", 0.1253, 0.5534, 0.25]], "relaxed_in": "r²SCAN", "starting_structure": "a calculated one from the Alexandria database"}, "ground_state": {"method": "r²SCAN", "program": "dft", "energy_above_hull_meV_per_atom": 16, "band_gap_eV": 0.0, "band_gap_with_spin_orbit_eV": 0.0, "magnetic_order": "none"}, "notes_on_the_results": {"notes": ["HSE06 with spin–orbit coupling wasn't run, since so plain a metal would have no gap with it either.", "The remaining notes are on the crystal's structure and ground state.", "The crystal's relaxation began in space group P2_1/c with 16 atoms in the primitive cell, and ended within 0.03 Å of the higher symmetry of space group Pbcm."]}, "run_times": {"this_property": ["HSE06 single point with band energies (16 atoms, 72 k-points, bands at 12 k-points): 65 s on 16 vCPUs (AMD EPYC)."]}}